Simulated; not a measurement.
{"formula": "Ca3Ag5Al6", "space_group": "Pmmn", "property": "orbital make-up of the electronic states", "method": {"name": "r²SCAN, with Löwdin's projections of the states", "program": "our DFT code", "known_error": "In our tests on 61 crystals, our DFT code and VASP agreed within 0.05 eV on a centre and 1 point on a share nine times in ten, but another choice of orbitals often changes a share by 10 to 60% of itself, and typically moves a centre by 0.1 eV, or by 0.3 for an early metal's d and 0.7 for a metal's p."}, "notes": ["Our DFT code projects the states on free atoms' orbitals, made orthogonal by Löwdin's method, and our own script averages over energy, so counts and shares are approximate.", "A shell's centre is the mean energy of the middle 80% of its filled states, over all its element's atoms, and its marks are the means around their 10% and 90% points. Its count includes its share of the bonds, so a formally empty shell has one too.", "Energies are from the Fermi level, and states are counted down to −12 eV, or −17 for Al 3p. A shell may have gaps between its marks, so its centre is a mean and needn't be a level. Weight in a distant band can pull a mark far out, and the centre too.", "Densities of states are of both spins, and are converged to about 5%, except beside narrow peaks and in dips. Those at the Fermi level are averaged over about 0.1 eV, so beside a steep edge they take in its tail.", "The rest of the states lies in shells that aren't named, such as most elements' outer s, or in no orbital, as between the atoms. Most metals' empty p shells aren't projected on, so their neighbours' counts and shares take in part of that weight.", "The empty d shell of Ca is projected on for the shares, and not for the counts.", "The d shell of Ca is wide enough to take in part of the neighbours' states, so its weight at the Fermi level can be too high."], "structure": {"origin_choice": 2, "cell": {"a": 4.389, "b": 13.018, "c": 9.832}, "sites": [["Ca", "2a", 0.25, 0.25, 0.2388], ["Ca", "4e", 0.25, 0.5565, 0.258], ["Ag", "2a", 0.25, 0.25, 0.7038], ["Ag", "4e", 0.25, 0.1365, 0.9582], ["Ag", "4e", 0.25, 0.5899, 0.6412], ["Al", "2b", 0.25, 0.75, 0.0646], ["Al", "2b", 0.25, 0.75, 0.4731], ["Al", "4e", 0.25, 0.1018, 0.511], ["Al", "4e", 0.25, 0.567, 0.9195]], "relaxed_in": "r²SCAN", "starting_structure": "a calculated one from the Alexandria database"}, "values": {"filled_shells": {"Ag 4d": {"electrons_per_atom": 9.8, "centre_eV": -5.61, "lower_mark_eV": -6.4, "upper_mark_eV": -4.7}, "Al 3p": {"electrons_per_atom": 2.7, "centre_eV": -2.76, "lower_mark_eV": -6.5, "upper_mark_eV": -0.5}}, "states_at_the_fermi_level_per_eV_per_atom": 0.38, "mean_states_per_eV_per_atom_in_ranges_from_the_fermi_level": {"−1.5 to 0 eV": 0.41, "−0.3 to 0 eV": 0.36, "0 to 0.3 eV": 0.36, "0 to 1.5 eV": 0.35}, "shares_at_the_fermi_level_percent": {"Al 3p": 51, "Ca 3d": 23, "Ag 4d": 5, "the rest": 20}, "states_at_the_fermi_level_per_eV_per_atom_of_its_element": {"Ca 3d": 0.41, "Ag 4d": 0.058, "Al 3p": 0.45}}, "ground_state": {"method": "r²SCAN", "program": "our DFT code", "energy_above_hull_meV_per_atom": 23, "magnetic_order": "none"}, "notes_on_the_results": {"notes": ["Within 1.5 eV of the Fermi level the density of states, per eV and atom and averaged over about 0.1 eV, is highest (0.47) at −0.65 eV. Within 1.5 eV of the Fermi level it is lowest (0.27) at +0.50 eV."]}, "run_times": {"this_property": ["Our DFT code, r²SCAN single point with density of states, 2 runs (28 atoms, 96 k-points, 525-point k-mesh for the density of states): 45 s to 2.2 min each on 16 vCPUs.", "Of these, the runs added for the analysis of the shells (methods run: r²SCAN) used 12 vCPU-minutes.", "Of these, the runs added for the analysis of the Fermi level (methods run: r²SCAN) used 35 vCPU-minutes.", "A calculation may also rest on runs that weren't added for it."]}}